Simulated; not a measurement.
{"formula": "C10H5BrF6O3S", "space_group": "P-1", "property": "relaxed structure and formation energy", "method": {"name": "r²SCAN+rVV10", "program": "dft", "known_error": "On molecular and organic crystals with hydrogen in our tests, none with a Hubbard U, it put 14 formation energies 0.1 eV per atom below their measured enthalpies, and made volumes 5% too small, on average. Its competing phases and elements may have used any of our builds. Put on one zero, their energies agreed within 0.13 meV per atom in nine of ten, but about one magnetic run in fifty ended in another state."}, "notes": ["The hull is built from a list of measured and predicted phases of these elements, in the same method. Most of those were relaxed by a learned potential and then loosely by DFT, which in a few left the potential's cell as it was.", "The cohesive energy is relative to free atoms, and not to free molecules.", "An organic compound can lie far above the hull and still keep, since its bonds change only over high barriers.", "The groups are judged by their atoms' distances, and leave out bonds to metals.", "A label such as C1 counts that element's sites, in the structure's order.", "The formation energy is relative to graphite, H₂ molecules, O₂ molecules, orthorhombic S₈, solid Br₂ and F₂ molecules.", "Our list of phases has no other structure of this formula, so none was compared.", "In a crystal of molecules, the gap in r²SCAN+rVV10 was typically 35 to 45% narrower than by G₀W₀ in our tests."], "structure": {"cell": {"a": 7.558, "b": 7.813, "c": 10.796, "alpha": 99.06, "beta": 95.08, "gamma": 101.4}, "sites": [["C", "2i", 0.0446, 0.1712, 0.4151], ["C", "2i", 0.0381, 0.6755, 0.3908], ["C", "2i", 0.0768, 0.7499, 0.5198], ["C", "2i", 0.129, 0.3131, 0.672], ["C", "2i", 0.162, 0.5786, 0.3294], ["C", "2i", 0.2095, 0.1637, 0.4796], ["C", "2i", 0.1958, 0.564, 0.2097], ["C", "2i", 0.2511, 0.2334, 0.608], ["C", "2i", 0.2533, 0.8323, 0.958], ["C", "2i", 0.321, 0.4546, 0.1539], ["H", "2i", -0.0095, 0.8864, 0.6841], ["H", "2i", 0.1641, 0.3714, 0.7711], ["H", "2i", 0.2355, 0.5079, 0.3875], ["H", "2i", 0.3041, 0.1005, 0.4292], ["H", "2i", 0.3788, 0.2253, 0.6584], ["O", "2i", 0.0435, 0.9404, 0.1241], ["O", "2i", 0.1165, 0.6475, 0.1211], ["O", "2i", 0.3558, 0.92, 0.2086], ["S", "2i", 0.1935, 0.8559, 0.1223], ["Br", "2i", 0.3069, 0.7547, 0.6082], ["F", "2i", 0.1064, 0.7495, 0.8787], ["F", "2i", 0.2475, 0.3587, 0.0402], ["F", "2i", 0.3138, 0.9927, 0.9336], ["F", "2i", 0.3605, 0.3425, 0.2289], ["F", "2i", 0.381, 0.7385, 0.9468], ["F", "2i", 0.4794, 0.5577, 0.1367]], "relaxed_in": "r²SCAN+rVV10", "before_relaxation": {"source": "a measured one from the Crystallography Open Database", "space_group": "P-1", "cell": {"a": 7.81, "b": 8.42, "c": 10.727, "alpha": 98.11, "beta": 95.63, "gamma": 98.35}, "sites": [["C", "2i", 0.0277, 0.1636, 0.4183], ["C", "2i", 0.039, 0.6627, 0.3989], ["C", "2i", 0.0851, 0.7521, 0.5195], ["C", "2i", 0.1291, 0.3363, 0.6582], ["C", "2i", 0.1581, 0.5669, 0.3369], ["C", "2i", 0.1916, 0.1663, 0.4771], ["C", "2i", 0.1934, 0.5566, 0.2195], ["C", "2i", 0.244, 0.251, 0.597], ["C", "2i", 0.2511, 0.8265, 0.9765], ["C", "2i", 0.3117, 0.4515, 0.1605], ["H", "2i", 0.007, 0.8945, 0.6628], ["H", "2i", 0.165, 0.3943, 0.7392], ["H", "2i", 0.2161, 0.5054, 0.3874], ["H", "2i", 0.2688, 0.11, 0.4353], ["H", "2i", 0.3553, 0.2511, 0.6368], ["O", "2i", 0.0415, 0.9134, 0.1382], ["O", "2i", 0.1198, 0.6456, 0.1325], ["O", "2i", 0.3356, 0.8847, 0.2267], ["S", "2i", 0.1868, 0.8338, 0.1377], ["Br", "2i", 0.3158, 0.7643, 0.6005], ["F", "2i", 0.1182, 0.7561, 0.8939], ["F", "2i", 0.2465, 0.3771, 0.0464], ["F", "2i", 0.2967, 0.9739, 0.9559], ["F", "2i", 0.3464, 0.3413, 0.2306], ["F", "2i", 0.3812, 0.748, 0.9659], ["F", "2i", 0.4627, 0.5364, 0.1454]]}}, "values": {"formation_energy_eV_per_atom": -0.688, "energy_above_hull_meV_per_atom": 299, "cohesive_energy_eV_per_atom": 4.81, "band_gap_eV": 3.21, "gap_is_direct": false, "least_direct_gap_eV": 3.29, "density_g_per_cm3": 2.16, "volume_Å3_per_atom": 11.78, "magnetic_order": "none", "covalent_groups_of_non_metals_per_formula_unit": {"C10H5BrF6O3S": 1}, "dimensions_of_bonding": 0, "is_polar": false, "nearest_neighbours_Å": {"C–H": 1.08, "C–F": 1.32, "C–C": 1.33, "C–O": 1.4, "O–S": 1.42, "C–Br": 1.9}, "neighbours": {"C1, C4, C5, C6 and C8": "1 H at 1.08 Å and 2 C at 1.33 to 1.46 Å (C–C–C 119 to 128°)", "C2": "3 C (1 at 1.40, 1 at 1.41 and 1 at 1.46 Å)", "C3": "2 C at 1.39 and 1.40 Å (122° apart) and 1 Br at 1.90 Å", "C7": "2 C at 1.33 and 1.50 Å and 1 O at 1.40 Å", "C9": "3 F (1 at 1.32 and 2 at 1.33 Å) and 1 S at 1.86 Å", "C10": "3 F (2 at 1.34 and 1 at 1.35 Å) and 1 C at 1.50 Å", "H1, H2, H3, H4 and H5": "1 C at 1.08 Å", "O1 and O3": "1 S at 1.42 to 1.43 Å", "O2": "1 C at 1.40 Å and 1 S at 1.61 Å (C–O–S 120°)", "S": "3 O (1 at 1.42, 1 at 1.43 and 1 at 1.61 Å, the nearest two 123° apart) and 1 C at 1.86 Å", "Br": "1 C at 1.90 Å", "F1, F2, F3, F4, F5 and F6": "1 C at 1.32 to 1.35 Å"}, "lowest_mixture_of_other_formulas": [{"formula": "HF", "space_group": "Cmc2_1", "share_of_atoms": 0.385, "formation_energy_eV_per_atom": -1.678, "structure_is_from": "our own calculations"}, {"formula": "C", "share_of_atoms": 0.317}, {"formula": "CO2", "space_group": "Pa-3", "share_of_atoms": 0.173, "formation_energy_eV_per_atom": -1.384, "structure_is_from": "the Materials Project"}, {"formula": "S2Br2", "space_group": "Aea2", "share_of_atoms": 0.077, "formation_energy_eV_per_atom": -0.05, "structure_is_from": "the Materials Project"}, {"formula": "CF4", "space_group": "C2/c", "share_of_atoms": 0.048, "formation_energy_eV_per_atom": -2.036, "structure_is_from": "the Materials Project"}], "energy_above_that_mixture_meV_per_atom": 299}, "measured": ["Measured at an unlisted temperature: a = 7.810 Å, b = 8.420 Å, c = 10.727 Å, α = 98.11°, β = 95.63° and γ = 98.35° (Zhao et al., The Journal of organic chemistry, 2016; COD 4036895). The relaxed volume is 10.7% smaller. In the measured cell, the relaxed fractional coordinates put the farthest atom 0.42 Å from its measured place. One C atom's 3 nearest F in the measured crystal lie at a mean of 1.32 Å, and in the relaxed one the same atoms lie at a mean of 1.34 Å. Either the calculation or the measurement may be at fault, since published coordinates are often much less sure than the cell."], "notes_on_the_results": {"notes": ["DFT reaches this structure both by itself and after a learned potential has taken the relaxation's first steps. No distortion of lower symmetry was looked for, except any that an order of spins or orbitals brings, so the crystal may be unstable against one.", "Its volume ends 11% smaller and its cell's b ends 7% shorter than in the measured structure from which it began. The calculation leaves out thermal and zero-point expansion.", "The strongest bonds, judged by their lengths, form separate C₁₀H₅O₃SBrF₆ groups, and the shortest contact between those is H–O at 2.35 Å. Between atoms other than H it is F–F at 2.78 Å.", "No moments survive from a start with parallel spins.", "The band gap is indirect, from the zone-boundary point k = (0, 0.5, −0.5) to Γ. The least direct gap lies at a point near k = (0.03, −0.23, 0.08). Here k is in the reciprocal axes of the conventional cell."]}, "run_times": {"relaxation_and_ground_state": ["The learned potential PET-MAD, first guess at the structure, which DFT may not use (52 atoms): 38 s on 4 vCPUs (AMD EPYC).", "r²SCAN+rVV10 single point, 2 runs (52 atoms, 18 k-points, spin-polarised): 11 to 29 s each on 16 vCPUs.", "r²SCAN+rVV10 relaxation, 5 runs (52 atoms): from 8 s (18 k-points, 2 steps) to 56 s (12 k-points, 16 steps) on 16 vCPUs, summing to 2.6 min.", "r²SCAN+rVV10 single point with band energies, 2 runs (52 atoms, 18 k-points): 13 s (bands at 59 k-points) and 27 s (bands at 88 k-points) on 16 vCPUs (AMD EPYC).", "Together these used 65 vCPU-minutes."]}}